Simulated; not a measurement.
{"formula": "PrRhC2", "space_group": "Amm2", "property": "Seebeck coefficient against doping and temperature", "of": {"carriers": "electrons"}, "method": {"name": "Boltzmann equation at a constant relaxation time, on r²SCAN's bands with spin–orbit coupling", "program": "VASP 6.6.1 and BoltzTraP2 26.3.1", "known_error": "In our tests on six undoped semimetals at 300 K, it had the wrong sign in four, and missed the measured coefficients by 9 to 177 μV/K. In later tests with our DFT code on ScAs and WSi₂, whose bands overlap by over 1 eV, it had the right signs, and missed their small coefficients by up to 7 μV/K. Our only test on a doped crystal whose bands overlap by over 0.1 eV in r²SCAN was Cu₃SbSe₄, which is really a semiconductor, and there it missed measured coefficients by up to 340 μV/K."}, "notes": ["The bands are VASP's, with its own PAW files, since our DFT code can't give spin–orbit coupling with the PAW files that we made to hold 4f in the core. So their gap without the coupling can differ from the ground state's.", "Each mass is that of one parabolic band with as many electrons and the same conductivity or Seebeck coefficient. Those are of the electrons alone, and count the undoped crystal's own among them.", "The values without an axis are for grains of all orientations side by side.", "While one sign of carrier conducts, the coefficient depends on how the relaxation time changes with energy, and not on its length. The second set of values has scattering in proportion to the density of states, which in doped crystals missed measurements by more, nearly always falling short, and sometimes had the wrong sign. Among undoped semimetals it had the measured sign in CoSi, NbP, NbAs, TaAs and ScAs, but on r²SCAN's bands not in Fe₂VAl.", "Doping only moves the Fermi level in the static crystal's bands, which is crude at 10²¹ per cm³. Phonon drag and polarons are left out, and whether the crystal can be so doped or so heated isn't calculated.", "The remaining notes are on the crystal's structure and ground state.", "The crystal lies 11 meV per atom above another structure of this formula, one built by analogy with a form of PrCoC₂, in space group Cc.", "A real form can lie above another if it is made at high pressure or temperature. DFT can also misrank two forms, as r²SCAN puts rutile above anatase, and hcp Co above bcc.", "Pr is calculated as trivalent, with its 4f electrons held in the core, so their moment and levels are left out. Its PAW file is pslibrary's, regenerated with an added f projector that was set by agreement with VASP."], "caution": "Some of these results are doubtful; see the notes after them.", "values": {"net_doping_per_cm3": [1e+18, 1e+19, 1e+20, 1e+21], "seebeck_coefficient_microvolt_per_K": {"300 K": [-7, -7, -7, -8], "600 K": [-14, -14, -14, -16], "900 K": [-18, -18, -19, -23]}, "seebeck_coefficient_with_scattering_by_density_of_states_microvolt_per_K": {"300 K": [2, 2, 2, -1], "600 K": [0, 0, 0, -3], "900 K": [-5, -5, -5, -8]}, "seebeck_coefficient_by_axis_microvolt_per_K": {"a": {"300 K": [-21, -21, -21, -21], "600 K": [-40, -40, -40, -41], "900 K": [-57, -57, -57, -57]}, "b": {"300 K": [-8, -8, -8, -4], "600 K": [-17, -17, -17, -12], "900 K": [-23, -23, -22, -19]}, "c": {"300 K": [14, 14, 14, 14], "600 K": [28, 27, 27, 26], "900 K": [42, 42, 42, 40]}}, "conductivity_over_relaxation_time_1e18_per_ohm_m_s": {"300 K": [100, 100, 110, 110], "600 K": [100, 110, 110, 110], "900 K": [110, 110, 110, 120]}, "conductivity_over_relaxation_time_by_axis_1e18_per_ohm_m_s": {"a": {"300 K": [120, 120, 130, 150], "600 K": [130, 130, 130, 160], "900 K": [130, 130, 130, 160]}, "b": {"300 K": [100, 100, 110, 110], "600 K": [100, 100, 100, 110], "900 K": [100, 100, 100, 110]}, "c": {"300 K": [86, 86, 84, 74], "600 K": [87, 87, 86, 76], "900 K": [90, 90, 89, 78]}}, "undoped_seebeck_coefficient_microvolt_per_K": {"300 K": -7, "600 K": -14, "900 K": -18}, "undoped_seebeck_coefficient_with_scattering_by_density_of_states_microvolt_per_K": {"300 K": 2, "600 K": 0, "900 K": -5}, "undoped_seebeck_coefficient_by_axis_microvolt_per_K": {"a": {"300 K": -21, "600 K": -40, "900 K": -57}, "b": {"300 K": -8, "600 K": -17, "900 K": -23}, "c": {"300 K": 14, "600 K": 28, "900 K": 42}}, "undoped_conductivity_over_relaxation_time_1e18_per_ohm_m_s": {"300 K": 100, "600 K": 100, "900 K": 110}, "undoped_conductivity_over_relaxation_time_by_axis_1e18_per_ohm_m_s": {"a": {"300 K": 120, "600 K": 130, "900 K": 130}, "b": {"300 K": 100, "600 K": 100, "900 K": 100}, "c": {"300 K": 86, "600 K": 87, "900 K": 90}}, "undoped_carriers_of_each_sign_per_cm3": {"300 K": 1e+21, "600 K": 1.1e+21, "900 K": 1.2e+21}, "fermi_level_above_the_conduction_band_bottom_eV": {"300 K": [0.27, 0.27, 0.28, 0.35], "600 K": [0.27, 0.27, 0.27, 0.35], "900 K": [0.26, 0.26, 0.27, 0.34]}, "conductivity_mass_in_electron_masses": {"300 K": [0.51, 0.51, 0.52, 0.6], "600 K": [0.54, 0.54, 0.55, 0.62], "900 K": [0.58, 0.58, 0.59, 0.65]}, "seebeck_mass_in_electron_masses": {"300 K": [1.1, 1.1, 1.1, 1.2], "600 K": [1.2, 1.2, 1.2, 1.3], "900 K": [1.2, 1.2, 1.2, 1.3]}, "highest_power_factor_over_relaxation_time_1e10_W_per_m_K2_s": {"300 K": 0.66, "600 K": 3.1, "900 K": 6.4}, "doping_at_that_power_factor_per_cm3": {"300 K": 1e+21, "600 K": 1e+21, "900 K": 1e+21}, "seebeck_coefficient_at_that_power_factor_microvolt_per_K": {"300 K": -8, "600 K": -16, "900 K": -23}, "overlap_of_these_bands_eV": 0.7}, "structure": {"cell": {"a": 3.773, "b": 4.704, "c": 6.621}, "sites": [["Pr", "2a", 0, 0, 0], ["Rh", "2b", 0.5, 0, 0.3767], ["C", "4e", 0.5, 0.1427, 0.6853]], "relaxed_in": "r²SCAN", "starting_structure": "a calculated one from the Materials Project"}, "ground_state": {"method": "r²SCAN", "program": "our DFT code", "energy_above_hull_meV_per_atom": 11, "magnetic_order_without_4f_moments": "none"}, "notes_on_the_results": {"notes": ["The undoped crystal's own electrons and holes change the coefficient by 10 μV/K or more up to 10²¹ per cm³ at 300 K, up to 10²¹ at 600 K and up to 10²¹ at 900 K, and the second set's often at heavier doping and lower temperature too. Those values hang on the overlap, and on giving electrons and holes the same relaxation time. r²SCAN can close a real gap.", "The bands have an overlap of 0.70 eV, against an overlap of 0.71 eV without spin–orbit coupling. A narrow gap or an overlap can change much with the method, and these results with it. The 4f electrons of Pr are held in the core. That leaves out their moments, which would scatter the carriers, and their levels, which may lie in the gap and trap them.", "Within 0.3 eV of their bottom, the conduction bands have minima at a point near k = (0.5, 0.43, 0.01) (2 valleys, in one spin–orbit branch), at a point near k = (0.5, 0.37, 0.31) (4 valleys, in one spin–orbit branch) and at a point near k = (0.5, 0.32, 0.34) (4 valleys, in one spin–orbit branch, 0.05 eV higher). Here k is in the reciprocal axes of the conventional cell. Valleys with a barrier of under 15 meV between them count as one. Where the coupling parts the spins, a valley that is named for a point may lie beside it.", "BoltzTraP2 interpolated the bands from 641 k-points that symmetry leaves distinct, and misses further points in and around the overlap by about 4 meV.", "If the real crystal has a gap, even HSE06 may leave it too narrow or closed, since the structure was relaxed without one, which can move the bonds that set it.", "The undoped values hang on the overlap, and the coefficient above all on the assumption that electrons and holes have the same relaxation time. At 300 K the two sets disagree even in its sign, so the bands alone don't settle it.", "The highest power factor is sought among the dopings of 10¹⁷ to 10²¹ per cm³ that give the coefficient the carriers' own sign, and leave the Fermi level within 0.5 eV of the overlap. At 300, 600 and 900 K it is still rising at one of those limits. At 300, 600 and 900 K its coefficient is under 100 μV/K in size, so the carriers' own conduction of heat would leave a poor thermoelectric."]}, "run_times": {"this_property": ["VASP, r²SCAN single point, 2 runs (4 atoms): 29 s (105 k-points, light settings) and 2.6 min (1,792 k-points) on 4 vCPUs (AMD EPYC).", "VASP, r²SCAN single point with band energies (4 atoms, 800 k-points, bands at 1,401 k-points): 13 min on 4 vCPUs (AMD EPYC).", "VASP, r²SCAN+SOC single point with band energies, 3 runs (4 atoms, 900 k-points): from 9.2 min (bands at 267 k-points) to 15 min (bands at 291 k-points) on 16 vCPUs (AMD EPYC), summing to 37 min.", "BoltzTraP2, band interpolation and Boltzmann transport (4 atoms, 10 bands, 641 irreducible k-points): 13 s on 4 vCPUs (AMD EPYC).", "BoltzTraP2, band interpolation and search for valleys (4 atoms, 10 bands, 641 irreducible k-points): 7 s on 4 vCPUs (AMD EPYC).", "Together these used 11 vCPU-hours."]}}